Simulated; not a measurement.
{"formula": "Tl3ScF6", "space_group": "Fm-3m", "property": "band gap", "method": {"name": "HSE06, without phonons or spin–orbit coupling, but for the values that name the coupling", "program": "dft", "known_error": "In our tests on ten halides of Tl or Pb, HSE06 without spin–orbit coupling missed the measured gap by 0.3 eV on average, either way."}, "notes": ["The change that spin–orbit coupling makes to the gap is from HSE06 made self-consistent with it.", "In our tests on five halides of Tl or Pb, HSE06's gap with the coupling was 0.4 to 1.0 eV narrower than the measured one."], "caution": "The crystal's structure or ground state is in some doubt; see the notes after the results.", "structure": {"cell": {"a": 9.208}, "sites": [["Tl", "4a", 0, 0, 0], ["Tl", "8c", 0.25, 0.25, 0.25], ["Sc", "4b", 0.5, 0.5, 0.5], ["F", "24e", 0.282, 0, 0]], "relaxed_in": "r²SCAN", "starting_structure": "a calculated one from the Materials Cloud three-dimensional crystals database, as copied in the data set Massive Atomic Diversity"}, "values": {"band_gap_eV": 4.0, "gap_type": "indirect", "valence_top_at": "L", "conduction_bottom_at": "W", "least_direct_gap_eV": 4.38, "least_direct_gap_at": "W", "band_gap_with_spin_orbit_eV": 3.74, "least_direct_gap_with_spin_orbit_eV": 4.11}, "ground_state": {"method": "r²SCAN", "program": "dft", "energy_above_hull_meV_per_atom": 51, "band_gap_eV": 3.32, "band_gap_with_spin_orbit_eV": 3.03, "magnetic_order": "none"}, "notes_on_the_results": {"notes": ["The remaining notes are on the crystal's structure and ground state.", "The crystal lies 51 meV per atom above another structure of this formula, one from our own calculations in space group C2/c."]}, "run_times": {"this_property": ["HSE06 single point with band energies (10 atoms, 3×3×3 k-mesh, bands at 2 k-points): 9 s on 16 vCPUs (AMD EPYC).", "HSE06+SOC single point with band energies (10 atoms, 3×3×3 k-mesh, bands at 2 k-points): 63 s on 16 vCPUs (AMD EPYC).", "Together these used 19 vCPU-minutes."]}}